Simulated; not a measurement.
{"formula": "GeAsTe3", "space_group": "P-31m", "property": "vacancy", "of": {"defect": "Te vacancy", "charge": 0}, "method": {"name": "r²SCAN+rVV10 supercell, relaxed in a fixed cell", "program": "dft", "known_error": "In 25 pure metals the vacancy's energy was 0.3 eV from the measured one on average and up to 1.1 eV off, and five vacancies other than O's in compounds with a gap were 0.2 to 1.1 eV too low; no alloy or metallic compound was checked, and of magnetic compounds only two oxides, whose O vacancies were 0.3 and 0.9 eV too high."}, "notes": ["It is in a supercell of 60 atoms that repeats every 12.2 Å.", "Only the neutral defect was calculated, though in a crystal with a gap a charged one may cost less.", "The values leave out spin–orbit coupling."], "caution": "Some of these results are doubtful; see the notes after them.", "structure": {"cell": {"a": 7.033, "c": 7.112}, "sites": [["Ge", "2e", 0, 0, 0.1668], ["As", "2c", "1/3", "2/3", 0], ["Te", "6k", 0.355, 0, 0.2624]], "relaxed_in": "r²SCAN+rVV10", "starting_structure": "a guess, made by putting other elements into another crystal's structure, and relaxing or resizing it with learned potentials"}, "values": {"formation_energy_with_its_atom_put_in_its_element_eV": 0.75, "the_same_with_no_atom_moved_eV": 1.81, "element_as": "trigonal Te (space group P3_121)", "change_of_net_moment_muB": 0.0}, "ground_state": {"method": "r²SCAN+rVV10", "program": "dft", "energy_above_hull_meV_per_atom": 15, "magnetic_order": "none"}, "notes_on_the_results": {"notes": ["Relaxing moves the nearest atoms: 1 Ge by 0.58 Å inwards; 2 As by 0.26 Å outwards.", "The crystal's gap in r²SCAN+rVV10 is 0.42 eV, and the vacancy leaves no level deep in it, and no free electrons or holes. Its filled levels lie in the valence band or near it, so any electrons that it frees lie that low, which doesn't rule out a deep donor.", "One Te lies 10.0 Å away, about as far as the supercell reaches, yet its bond to one As, which is 8.0 Å from the defect, goes from 2.94 to 3.09 Å. So the distortion may be that of the defect and its copies together, and a lone one's may differ. A learned potential (PET-OMat) gave DFT its first guess, and found no other low minimum by pushing the atoms around this vacancy. From the undistorted crystal, DFT reached the same energy.", "The crystal lies above a mixture that has elemental Te, so Te's chemical potential in it may be above the element's, which would raise the energy by as much.", "The remaining notes are on the crystal's structure and ground state.", "In r²SCAN+rVV10, a gap as narrow as this crystal's is often half the real one, or less."]}, "run_times": {"this_property": ["The learned potential PET-OMat, relaxations of a supercell with a vacancy (59 atoms, 1 defect position): 34 s on 16 vCPUs (AMD EPYC).", "r²SCAN+rVV10 relaxation in a fixed cell, 3 runs (9 k-points): from 95 s (59 atoms, 7 steps) to 2.1 min (60 atoms, 8 steps) on 16 vCPUs (Intel Xeon), summing to 5.6 min.", "r²SCAN+rVV10 single point, 6 runs (59 atoms): from 16 s (9 k-points) to 1.7 min (3×3×3 k-mesh) on 16 vCPUs, summing to 7.1 min.", "r²SCAN+rVV10 single point, 2 runs (10 atoms): 22 s (162 k-points) and 29 s (54 k-points) on 4 vCPUs (Intel Xeon).", "Together these used 3.6 vCPU-hours.", "Its runs, timed or not, include those on the perfect crystal, but not any shared ones behind its element's energy."]}}